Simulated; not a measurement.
{"property": "XPS core-level shifts at a defect", "host": "zinc-blende CdTe", "formula": "CdTe", "space_group": "F-43m", "defect": "a vacancy of Cd next to a vacancy of Cd", "symbol": "v_Cd–v_Cd(-2)", "charge": -2, "series": ["Core-level shifts of the host's atoms around native defects in zinc-blende CdTe"], "method": "Every value is calculated by DFT, and not measured, in the plane-wave PAW program VASP 6.6.1. The cell has 216 sites, on a lattice from r²SCAN in our DFT code, with one mean-value k-point, a cutoff of 320 eV and the PAW files Cd and Te_GW. The start is the lowest state of this charge in an earlier search of many sites, shapes and spins, in r²SCAN and HSE06. Its relaxation is in the meta-GGA r²SCAN, as a closed shell. That state's bonds, charges and core levels are used to choose at most three atoms, within 5.5 Å of the defect. On that structure, r²SCAN, the screened hybrid HSE06 and the GGA PBEsol give each one's binding energy as the difference of two total energies (ΔSCF), without and with a whole core hole. Its electron leaves the cell, the valence electrons relax, and the atoms and the other core electrons are held. The hole has no spin, and there is no spin–orbit coupling. Such an energy holds a constant of the PAW file, so only its shift is given, from a reference in the same supercell. Our own code aligns each cell with the perfect one by its far atoms' core levels, and takes out the potential of a charged defect's images, as Kumagai and Oba's point charges (Phys. Rev. B 89, 195205) in the crystal's calculated static permittivity. Bader charges are from critic2, with the smooth valence density summed in the whole density's basins, so they can differ from all-electron ones. The warm-ups start from neutral atoms' density, which in a charged cell draws a harmless warning from VASP's mixer (BRMIX).", "definitions": "A positive shift is to a higher binding energy. It's that between two peaks of one sample, with one Fermi level, in the limit of few defects. A defect that moves the Fermi level also moves all the peaks together, which isn't counted. A charged defect's own potential is counted, with no screening by free carriers or by a nearby defect of the other sign. The initial-state part is from the Kohn–Sham core level in the ground state, and the screening part is the rest, which is negative where the electrons screen the hole better than at the reference. The final state is the one that an SCF with a closed shell reached, and there are no satellites, widths or intensities. Few atoms lie beside a dilute defect, so a shift doesn't show that its peak could be seen. A small v is a vacancy.", "lab_check": "This method missed its lab check, whose mark was a mean miss of 25%. On 36 shifts of a host's atom with one or two known bonds changed, r²SCAN's mean miss was 0.63 eV, or 56% of the measured shifts' mean size (59% in HSE06 and 52% in PBEsol). Of the 34 that were measured at 0.3 eV or more, it gave 33 the right sign and 1 almost no shift, but it gave the smaller shift of Si–H in silicon the wrong sign. All are lines of O, C, Si, Ge or As, so no metal's line was checked, and none was measured at a lone defect in a bulk crystal. They are of the same bond at a surface, at an interface or in a film, where its strain, screening and charge differ. Our shift was too large in 13 of the 14 where our defect was charged (mostly O–H), and too small in 15 of the 22 where it was neutral. On 6 shifts between two forms of a guest, mostly in heavily doped or implanted samples, r²SCAN's mean miss was 2.55 eV (89%), with every sign right. Most of that miss is from two shifts in SiO₂ between forms of opposite charge, which it made about 2.5 times too large.", "known_error": "In our tests in r²SCAN, a cell about twice as large moved 35 shifts at 16 charged defects by a mean 0.02 eV (1.5% of their mean size) and at most 0.08, and 12 shifts at 6 neutral ones by a mean 0.04 eV (6%) and at most 0.15, at a deep defect in silicon. A cutoff of 600 eV with harder PAW files for the light elements moved 20 shifts by a mean 0.01 eV (0.7%). Like atoms' core levels in the perfect cells differ by up to 0.04 eV, and mostly by under 0.01, so a shift of under 0.1 eV means little. Searching 61 defects again, with three times the random moves, found a lower state at 7 of their 183 stable charges (4%).", "lines": [{"line": "Te 3d", "atom": "Te1", "which": "the Te whose bonds the defect changes most, or one of several such, which is on or near a site of its own, 2.1 Å from the nearest part of the defect", "neighbours_in_r²SCAN": "1 Te at 2.81 Å and 2 Cd at 2.89 Å", "Bader_charge_in_r²SCAN_e": -0.22, "against": "the line of Te in the perfect crystal", "note": "With the hole the lowest empty level lies only 0.16 eV in r²SCAN and 0.14 eV in PBEsol above the highest filled one, at this k-point, and the far atoms feel only part of the charge that they do of a hole in the perfect crystal (71% in PBEsol). So some charge may have fallen towards that hole, or another final state may lie close by, and this shift is less sure.", "shift_eV": {"r²SCAN": 0.04, "HSE06": 0.08, "PBEsol": -0.02}, "agreement_between_methods": "The three methods agree that it's within 0.1 eV of zero. They span 0.10 eV.", "parts_in_r²SCAN_eV": {"initial_state": 0.1, "screening": -0.06}, "alignment_and_images_included_in_r²SCAN_eV": -0.42, "reference_sites_in_r²SCAN": [{"neighbours": "4 Cd at 2.84 Å", "Bader_charge_e": -0.6}]}, {"line": "Cd 3d", "atom": "Cd19", "which": "the Cd whose bonds the defect changes most, or one of several such, which is on or near a site of its own, 5.1 Å from the nearest part of the defect", "neighbours_in_r²SCAN": "3 Te at 2.76 to 2.79 Å", "Bader_charge_in_r²SCAN_e": 0.57, "against": "the line of Cd in the perfect crystal", "shift_eV": {"r²SCAN": 0.17, "HSE06": 0.2, "PBEsol": 0.13}, "agreement_between_methods": "The three methods agree on the sign. They span 0.07 eV, or 42% of their mean size.", "parts_in_r²SCAN_eV": {"initial_state": 0.11, "screening": 0.06}, "alignment_and_images_included_in_r²SCAN_eV": -0.38, "reference_sites_in_r²SCAN": [{"neighbours": "4 Te at 2.84 Å", "Bader_charge_e": 0.6}]}, {"line": "Te 3d", "atom": "Te4", "which": "of the Te at and around the defect, the one with the largest initial-state shift, which is on or near a site of its own, 2.6 Å from the nearest part of the defect", "neighbours_in_r²SCAN": "3 Cd at 2.77 to 2.80 Å", "Bader_charge_in_r²SCAN_e": -0.54, "against": "the line of Te in the perfect crystal", "shift_eV": {"r²SCAN": -1.04, "HSE06": -1.08, "PBEsol": -0.95}, "agreement_between_methods": "The three methods agree on the sign. They span 0.13 eV, or 13% of their mean size.", "parts_in_r²SCAN_eV": {"initial_state": -1.05, "screening": 0.01}, "alignment_and_images_included_in_r²SCAN_eV": -0.41, "reference_sites_in_r²SCAN": [{"neighbours": "4 Cd at 2.84 Å", "Bader_charge_e": -0.6}]}], "structure_in_r²SCAN": {"shape": "A 4-fold site of Cd is empty. A 4-fold site of Cd is empty. The two empty sites are 4.64 Å apart. Of the host's other atoms, these have drawn together: Te–Te from 4.64 to 2.81 Å. Of the host's other atoms, these have drawn apart: Cd–Te from 2.84 to 4.23 Å.", "largest_force_eV_per_Å": 0.02, "triplet_above_the_closed_shell_at_this_structure_and_k_point_eV": 1.51, "nearest_and_most_shifted_atoms": {"columns": "atom, x, y and z (Å from the defect's middle), Bader charge (e), and initial-state shift (eV; Cd 3d and Te 3d) from its own site in the perfect crystal, or for one of the defect's own atoms from its reference", "rows": ["Te1 0.666 -1.645 -0.669 -0.22 +0.10", "Te2 2.649 -1.712 -2.652 -0.30 +0.12", "Te3 -3.095 -1.472 3.092 -0.54 -0.92", "Te4 -3.080 1.477 0.128 -0.54 -1.05", "Te5 -0.124 1.481 3.080 -0.54 -1.05", "Te6 0.119 1.533 -3.125 -0.55 -1.02", "Te7 3.128 1.540 -0.116 -0.55 -1.02", "Cd8 -4.790 3.161 1.522 +0.58 -0.63", "Cd9 -1.521 3.161 4.790 +0.58 -0.63", "Cd10 -4.808 -0.088 4.806 +0.58 -0.57", "Cd11 -4.798 0.092 -1.547 +0.58 -0.63", "Cd12 1.547 0.093 4.798 +0.58 -0.63", "Cd13 -1.737 -3.165 4.825 +0.58 -0.56", "Cd14 -4.826 -3.166 1.734 +0.58 -0.56", "Cd15 1.708 -3.272 1.475 +0.59 -0.43", "Cd16 -1.478 -3.273 -1.711 +0.58 -0.43", "Cd17 -1.660 3.128 -1.638 +0.57 -0.82", "Cd18 1.641 3.134 1.662 +0.57 -0.82", "Cd19 5.227 0.426 -5.228 +0.57 +0.11", "Te20 -0.001 4.857 0.003 -0.61 -0.66"]}, "primitive_cell_Å": ["3.2787 -3.2787 0.0000", "-3.2787 0.0000 -3.2787", "3.2787 3.2787 0.0000"], "supercell_matrix": [[-3, -6, -3], [-3, 0, 3], [-3, 0, -3]], "nearest_image_Å": 19.7}, "run_times": ["r²SCAN relaxation in VASP, with core levels and a triplet's single point (214 atoms): 4,229 s on 16 vCPUs (Intel Xeon).", "r²SCAN relaxation of the perfect cell in VASP, with core levels (216 atoms): 1,719 s on 16 vCPUs (AMD EPYC).", "r²SCAN single point in VASP, and its Bader charges in critic2, 2 runs (214 to 216 atoms): 1,580 to 2,111 s each on 16 vCPUs (AMD EPYC, Intel Xeon).", "r²SCAN single points without a core hole and with each, in VASP, from a semilocal warm-up, 3 runs (214 to 216 atoms): 1,744 to 5,691 s each on 16 vCPUs (AMD EPYC, Intel Xeon).", "HSE06 single point without a core hole, in VASP, from a semilocal warm-up, 2 runs (214 to 216 atoms): 5,432 to 7,465 s each on 16 vCPUs (AMD EPYC, Intel Xeon).", "HSE06 single point with a core hole, in VASP, from a semilocal warm-up, 5 runs (214 to 216 atoms): 4,794 to 8,454 s each on 16 vCPUs (AMD EPYC, Intel Xeon).", "PBEsol single points without a core hole and with each, in VASP, from a semilocal warm-up, 3 runs (214 to 216 atoms): 1,318 to 2,602 s each on 16 vCPUs (AMD EPYC, Intel Xeon).", "PBEsol single point without a core hole, in VASP, from a semilocal warm-up (216 atoms): 646 s on 16 vCPUs (Intel Xeon)."]}